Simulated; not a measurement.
{"film": "PtSi", "face": "PtSi(011)", "precursor": "Pt(MeCp)(CH3)3", "co_reactants": ["SiH4", "H2"], "abbreviations": {"MeCpH": "1-methylcyclopentadiene, C6H8", "MeCp": "methylcyclopentadienyl, C6H7"}, "about": "A calculated cycle of thermal atomic layer deposition (ALD), in growth on one face of the film itself, so it says nothing of nucleation on another material. Its values are calculated, and use a measurement only where they say so. The precursor and the process may never have been tried, and volatility wasn't calculated. * marks an adsorbed species, (g) a gas and (s) a solid. Formulas show which atoms are joined, and no multiple bonds.", "caveat": "In rev-vdW-DF2's tests of this slab with Cl, CO and an adatom, a finer k-mesh than the energies' moved an energy of adsorption by up to 0.02 eV (1.4%), and more held layers by 0.11 eV (9.7%), where the percentages are of those energies' mean size.", "series": ["Thermal ALD on PtSi(011) with SiH4 and then H2, in which the metal's precursor changes", "Thermal ALD on PtSi(011) from Pt(MeCp)(CH3)3, in which the co-reactant changes", "Thermal ALD from Pt(MeCp)(CH3)3 and SiH4 and then H2, in which the film or its face changes"], "conditions": "Pt(MeCp)(CH3)3 at 10 Pa for 2 s, then SiH4 at 100 Pa for 10 s, then H2 at 100 Pa for 10 s, each followed by 5 s in vacuum.", "method": {"slab": "The slab was cut from the crystal at rev-vdW-DF2's lattice (a = 5.657, b = 3.626, c = 5.967 Å), and is 8.2 Å thick, with its lowest 50% of atoms held and Si outermost. In rev-vdW-DF2 it had the lowest surface energy of 37 endings of 9 low-index faces that aren't polar, each in its smallest cell, at chemical potentials midway between those of the film's equilibria with its two neighbouring solids.", "dft": "Plane-wave PAW DFT in our DFT code. Each adsorbed fragment and each step was calculated alone on a slab about 11 to 14 Å wide. Learned potentials proposed poses and paths, and rev-vdW-DF2 gave the structures and the adsorbates' harmonic vibrations. r²SCAN+rVV10, optB88-vdW and RPBE are single points on those. optB88-vdW is close kin to rev-vdW-DF2, so their agreement shows little. RPBE has no dispersion, and can leave a molecule unbound on those structures, which acts as a false barrier to its landing, so its kinetics means little for bulky precursors.", "network": "The steps were listed by rule: the loss of each ligand, the scissions of small fragments, chosen transfers of H and of ligands, and the ways to volatile products. A step outside that list may be faster. A metal complex or silane that any of our cycles doses is taken only in the pose in which it lands, even where a step makes it on the face. Some have a form that is lower by 0.2 to about 2 eV, so such a step can be far too slow. A larger ligand breaks down only by the one or two routes that a rough search with the learned potential PET-MAD found easiest, and takes H in one order. That choice matters: for one Ru precursor, adding other cycles' carbon fragments cut the growth 7 to 600 times, and the precursor's own deposition thousands of times.", "rates": "Harmonic transition-state theory, on the adsorbates' own modes less a saddle's lowest, with those under 50 cm⁻¹ raised to that, and ideal gases with their full entropy. There's no tunnelling, and equivalent paths count once. Diffusion and a molecule's landing in its adsorbed state are assumed to have no barrier. An atom joins or leaves a solid, with no barrier, as a bare adatom. On a flat face a lone one usually lies well above the solid, so the last ligand may leave more easily at a real step or island. A metal atom can also do so with one of the face's O, as at a kink, and in a further run with one halogen. Either can give etching, which may or may not be real. Where DFT's layers of a compound film's own elements, or of Al or Zn, gather into islands, atoms also pass straight between those and the solids, which can speed etching as well as growth, though a step's values are a lone adatom's. Other atoms first have to leave theirs.", "simulation": "Our own mean-field rate equations, with 15 sites a nm² and nothing fitted to measurements, ran from the clean face for up to 100 cycles. Residues can go on building up for thousands, so even a growth that isn't marked as still changing may later fall, or stop. By-products never return, one with a metal, Si or B but no C or H leaves no faster than its vapour pressure in that functional allows (where it isn't also a reactant, and the calculated solids and 100 Pa of O2 can make it up; RPBE's is often many powers of ten above the others', and can give false etching), and the face keeps its structure. In a cycle, residues stay on top and block the face, and a solid that their chemical potentials favour is only noted. The precursor was also run by itself, on the steps that all its cycles on this face share, and once more with its metal's carbides, nitrides, oxides and phosphides free to grow and one atomic layer of the film within reach. Any carbon of its own can also become graphite, with no barrier, in a third such run, and in no other. In those three its own O, and its N except on a nitride, are crowded as its other fragments are. No other solid has a surface of its own, so the model can miss the growth of an oxide that ends a real window. The cycles ended sooner only where they repeated exactly, or were very slow to integrate. Any others are marked as still changing if their deposit varied by over 5% plus 0.005 atoms a nm² in the last 30, unless they swing. A swing's mean can depend on the time steps. The metal and each calculated compound of the film's two elements can grow, with no barrier to nucleation or to mixing, though a bare metal atom reaches a compound only through its pure solid, and one atomic layer of the earlier film can react in each cycle, or in the whole of a reactant's run by itself. Many windows rest on that depth. Pt2Si3 is left out, as it's unstable to PtSi and Si at 300 °C in all four functionals. Si or B that nothing takes up stays adsorbed, so its dose limits itself by assumption. Bare foreign adatoms that are under 1e-20 a site name no solid, unless the face also holds islands of them, or bare carbon chains.", "crowding": "A fragment's binding weakens as in DFT's layers of it, or of one with the same two or more atoms other than H, and steeply beyond the densest, which a small cell can make too sharp for a large ligand. Any other, and NH3, is raised by the layer's spreading pressure times its van der Waals footprint, and if it's volatile by at most its binding. Any attraction in DFT's layers is left out, unless single atoms gather into islands. A gas with a calculated vapour pressure counts as volatile above 1e-4 Pa, a sharp switch that can itself start or stop the growth. Only this cycle's own layers lend their curves, so another cycle on this face may crowd the same fragment differently. A molecule that may lie on top of the layer takes almost no room, so one that evaporates slowly can pile up past a layer. A metal complex's saddle is raised as its reactants are, and any other by the mean of its two sides. There are no hydrogen bonds between unlike species, so NH3 and H2O are hindered too much. In 5678 of our rev-vdW-DF2 calculations of a fragment or a saddle in a layer of another, made after this rule was chosen, the mean rise was 0.52 eV, and 0.80 eV by this rule, whose mean error was 0.50 eV (77% of the rises' mean size). 40% of those layers were of O, CO, Cl or F, and 75% on pure metals. A full layer can jam, since a step's products need their whole size in it, which can give a false lack of growth. Growth can be very sensitive to those sizes: making one residue 7% smaller cut one cycle's a hundredfold, and giving fragments that differ only in H their own sizes, in place of one, moved some onsets by over 200 K, in several functionals alike. The model also assumes that H crowds only H, that bare metal atoms crowd only each other, that a co-reactant's own O, N, halogen, Si, B, Al or Zn species crowd only each other (but for O beside a halide or oxide precursor), and that all the rest crowd each other. In DFT's layers those groups do crowd each other. The assumption stands in for a real layer's defects and for reactions on top of it, so the groups' amounts can add up to more than a real face holds. One further run has a single group. Where a layer was calculated in two cells, and its lone fragment binds more strongly in the wider one than in the narrower, that gain is left out, as is any smaller repulsion."}, "checks_against_measurements": ["This model missed our pass mark against published processes (70% of each outcome right, and temperatures within 50 K, better than guessing their median and 75% in order). So did an earlier version, whose cases guided its changes. It ran at its own doses, on flat faces, and is fitted to no case, but wasn't built blind to any. Growth counted, self-limited or not, at any temperature that the paper tried, unless one foreign solid stayed favoured. The figures are rev-vdW-DF2's. Its new cases are too few for a pass. Of 6 processes that grew the metal, it grew it in 3, but all of those are just old cases with one more dose. In 6 that grew an oxide or a nitride, it grew no metal, but nothing else either. For 7 precursors, its temperatures of decomposition were a mean 219 K from the published ones (42% of the absolute temperature; +162 K with its sign), or 120 K (23%; +40 K) if their carbon can become graphite, against 85 K for guessing their median. Many of the published ones are only upper bounds, and one is disputed. On the old cases, which are no test of the changes, it grew the metal in 19 of the 24 that did (RPBE in 4, and rev-vdW-DF2 in 2 if every adsorbate crowds every other), and wrongly in 3 of the 11 that didn't. It was off by 78 K (16%; +58 K) in 18 lowest reported temperatures of growth, against 47 K for guessing, and by 267 K (50%; +255 K) in 8 of decomposition, or 126 K (24%; +37 K) with graphite, against 86 K. Temperatures outside 50 to 650 °C count as those ends, and without graphite 9 of the 15 precursors didn't decompose below 650 °C. Most of the processes that grew the metal burn the ligands of Ru, Rh or Ir, and none confirms the model's growth from a chloride, or of a silicide or an aluminide.", "Against the tabulated enthalpies of 26 whole reactions of 12 precursors (halides, carbonyls and RuO₄), for each molecule of precursor, the mean absolute error was 1.57 eV (47% of the mean size) in rev-vdW-DF2, 1.59 (47%) in r²SCAN+rVV10, 1.94 (57%) in optB88-vdW and 1.76 (52%) in RPBE. Every one was too far uphill in every method, so the methods' spread doesn't show this error. VASP repeated three of them in all but RPBE, and was a further 0.05 to 0.36 eV uphill (2% to 13% of the error). In rev-vdW-DF2, 93 differences between them of over 0.3 eV (5.1 on average) were 15% off, and 95% had the right sign. So rev-vdW-DF2 missed our pass mark (0.5 eV and 15%). For 3 that burn two precursors' ligands, the mean absolute error was 5.53 eV (8.9% of the mean size) in rev-vdW-DF2, 4.46 (7.1%) in r²SCAN+rVV10, 5.67 (9.1%) in optB88-vdW and 4.88 (7.8%) in RPBE. So rev-vdW-DF2 missed our pass mark (the same).", "Against 15 barriers of small molecules on Ru, Rh, Ir and NiAl, derived from measurements (three are those of functionals that match molecular beams, one of them RPBE), the mean absolute error was 0.41 eV (46% of the mean size) in rev-vdW-DF2, 0.50 (55%) in r²SCAN+rVV10, 0.35 (39%) in optB88-vdW and 0.16 (18%) in RPBE. On average rev-vdW-DF2 put the 7 from the gas 0.56 eV (77%) too low, the 5 splittings on the surface 0.29 eV (31%) too low and the 3 recombinations 0.28 eV (22%) too high. In rev-vdW-DF2, 29 differences between them of over 0.2 eV (0.87 on average) were 58% off, and 86% had the right sign. So rev-vdW-DF2 missed our pass mark (0.2 eV and 25%, with differences under 50% off and 85% right in sign). RPBE met it. Trends between faces are barely tested. No measured case had a halogen, a precursor or a large ligand, or was on Mo or a silicide.", "Against 9 binding energies of H, O and small molecules on Ru, Rh and Ir, derived from measurements, the mean absolute error was 0.33 eV (29% of the mean size) in rev-vdW-DF2, 0.49 (43%) in r²SCAN+rVV10, 0.33 (29%) in optB88-vdW and 0.29 (25%) in RPBE. In rev-vdW-DF2, all of them were too strong. RPBE's error is mostly that of NH₃ and two alkanes, which it binds too weakly or not at all. In rev-vdW-DF2, 7 differences between them of over 0.2 eV (0.61 on average) were 25% off, and 100% had the right sign. So rev-vdW-DF2 missed our pass mark (0.2 eV and 25%, with differences under 50% off and 85% right in sign). Trends between faces are barely tested. No measured case had a halogen, a precursor or a large ligand, or was on Mo or a compound."], "this_network": {"fragments": 68, "steps": {"with a saddle": 94, "with no saddle on their lowest proposed path": 2, "with an estimated top": 2}, "layers": 11}, "how_steps_are_given": "Each functional's list is the reaction energy and the barrier (electronic, in eV), and log10 of the rate constant per second at 200, 300 and 400 °C. All are for the bare face, and count from reactants that lie apart, so crowding changes them. A rate is the constant times each reactant's coverage, and a landing's is for one site at its dose's pressure. The bonds and the prefactor are rev-vdW-DF2's, and the prefactor goes with the electronic barrier at 300 °C. The lists of fastest steps rank only scissions, chosen transfers and desorption, and not additions or most other reverse steps, which may be faster.", "cycle": {"simulation": "rev-vdW-DF2's at 400 °C", "outcome": "self-limited growth, with solid SiC favoured", "its last cycle's balance for each Pt atom, to two figures, without traces but with side reactions, which an endless supply of gas can make huge": "Pt(MeCp)(CH3)3(g) + SiH4(g) → PtSi(s) + 0.19 MeCpH(g) + 0.8 cyclo[C(CH2)CHCHCHCH](g) + 1.5 C2H4(g) + 3.8 H2(g)", "route": "One closed route along that cycle's net flows, for one unit of PtSi. Others run beside it, so its net reaction needn't be the balance. On balance this route takes up no H2.", "net": {"reaction": "Pt(MeCp)(CH3)3(g) + SiH4(g) → PtSi(s) + cyclo[C(CH2)CHCHCHCH](g) + 3/2 C2H4(g) + 4 H2(g)", "electronic energy, and free energy at 200, 300 and 400 °C with each gas at 1 bar, in eV": {"rev-vdW-DF2": [0.08, -3.07, -3.61, -4.16], "r²SCAN+rVV10": [0.42, -2.73, -3.28, -3.83], "optB88-vdW": [0.14, -3.01, -3.56, -4.11], "RPBE": [0.04, -3.11, -3.65, -4.2]}, "agreement": "The functionals agree on the sign at 300 °C, where they differ by up to 0.37 eV, or 10% of its mean size.", "by_other_methods": {"about": "Enthalpy at 298 K, partly from measurement. The gases and the solid's free atoms are in each method, in Gaussians, with rev-vdW-DF2's vibrations. The atoms condense by their elements' measured enthalpies of sublimation (CRC Handbook, 2000), and a compound forms from its elements in rev-vdW-DF2. It has no spin–orbit coupling, whose lowering of a heavy atom would put deposition further downhill. No rate or simulation uses it. Against the tabulated enthalpies of 12 reductions of gaseous halides and oxides by H₂, the mean absolute error was 0.46 eV (20% of the mean size) in ωB97M-V, 0.55 (23%) in ωB97M(2) and 0.35 (15%) in CCSD(T). So ωB97M-V missed our pass mark (0.5 eV and 15%). On the 26 reactions by which the slabs' methods were checked, the mean absolute error was 0.72 eV (21% of the mean size) in ωB97M-V, 0.85 (25%) in ωB97M(2) and 0.32 (9.4%) in CCSD(T). On the 3 that burn ligands, the mean absolute error was 1.68 eV (2.7% of the mean size) in ωB97M-V, 1.68 (2.7%) in ωB97M(2) and 0.32 (2.1%) in CCSD(T) (on the 1 that gave a value). No scored case had Rh or Ir.", "enthalpy_at_25_°C_eV": {"CCSD(T)": -0.49, "ωB97M-V": -0.6, "ωB97M(2)": -0.06}}}, "doses": [{"dose": "Pt(MeCp)(CH3)3", "sum": "Pt(MeCp)(CH3)3(g) + Si* → PtSi(s) + cyclo[C(CH)CCHCHCH]* + 3/2 C2H4(g) + 3 H2(g)", "steps": [{"step": "Pt(MeCp)(CH3)3(g) → Pt(MeCp)(CH3)3*", "rev-vdW-DF2": [-1.02, 0.0, 3.7, 3.6, 3.6], "r²SCAN+rVV10": [-1.26, 0.0, 3.7, 3.6, 3.6], "optB88-vdW": [-1.12, 0.0, 3.7, 3.6, 3.6], "RPBE": [0.07, 0.07, -3.0, -2.7, -2.4]}, {"step": "Pt(MeCp)(CH3)3* → Pt(MeCp)(CH3)2* + CH3*", "rev-vdW-DF2": [-2.87, 0.6, 6.9, 7.9, 8.7], "r²SCAN+rVV10": [-3.25, 0.65, 6.4, 7.6, 8.4], "optB88-vdW": [-2.82, 0.55, 7.5, 8.4, 9.1], "RPBE": [-2.16, 0.7, 5.8, 7.1, 7.9], "bonds_at_the_saddle": "Pt–C 2.33 Å", "log10_prefactor": 13.2}, {"step": "Pt(MeCp)(CH3)2* → Pt(CH3)2* + (MeCp)*", "rev-vdW-DF2": [-0.61, 0.31, 10.0, 10.5, 10.9], "r²SCAN+rVV10": [-0.74, 0.35, 9.6, 10.2, 10.6], "optB88-vdW": [-0.54, 0.33, 9.8, 10.4, 10.8], "RPBE": [-1.12, 0.32, 9.8, 10.4, 10.8], "bonds_at_the_saddle": "Pt–C 2.76 Å", "log10_prefactor": 13.3}, {"step": "(MeCp)* → cyclo[C(CH2)CHCHCHCH]* + H*", "rev-vdW-DF2": [-0.71, 0.9, 4.9, 6.5, 7.5], "r²SCAN+rVV10": [-0.91, 0.95, 4.4, 6.0, 7.2], "optB88-vdW": [-0.75, 0.8, 6.0, 7.3, 8.3], "RPBE": [-0.6, 0.88, 5.1, 6.6, 7.6], "bonds_at_the_saddle": "C–H 1.79 Å", "log10_prefactor": 14.3}, {"step": "cyclo[C(CH2)CHCHCHCH]* → cyclo[C(CH2)CCHCHCH]* + H*", "note": "Its top isn't a converged saddle, but is held where a learned potential's was.", "rev-vdW-DF2": [0.45, 1.58, -1.6, 1.1, 3.0], "r²SCAN+rVV10": [0.41, 1.71, -2.9, 0.0, 2.0], "optB88-vdW": [0.43, 1.59, -1.7, 1.0, 2.9], "RPBE": [0.33, 1.34, 1.0, 3.2, 4.8], "log10_prefactor": 15.0}, {"step": "cyclo[C(CH2)CCHCHCH]* → cyclo[C(CH)CCHCHCH]* + H*", "rev-vdW-DF2": [-0.11, 1.32, 0.6, 2.8, 4.4], "r²SCAN+rVV10": [-0.25, 1.38, -0.1, 2.3, 3.9], "optB88-vdW": [-0.16, 1.34, 0.3, 2.6, 4.2], "RPBE": [-0.44, 1.12, 2.7, 4.5, 5.8], "bonds_at_the_saddle": "C–H 1.53 Å", "log10_prefactor": 14.4}, {"step": "Pt(CH3)2* → Pt(CH3)* + CH3*", "rev-vdW-DF2": [-0.85, 0.0, 12.8, 12.8, 12.8], "r²SCAN+rVV10": [-0.98, 0.0, 13.0, 13.1, 13.1], "optB88-vdW": [-0.86, 0.0, 13.0, 13.1, 13.0], "RPBE": [-0.94, 0.0, 13.0, 13.0, 13.0], "bonds_at_the_saddle": "Pt–C 3.02 Å", "log10_prefactor": 12.8}, {"step": "Pt(CH3)* → Pt* + CH3*", "rev-vdW-DF2": [-0.53, 0.36, 8.0, 8.7, 9.1], "r²SCAN+rVV10": [-0.62, 0.33, 8.4, 9.0, 9.4], "optB88-vdW": [-0.53, 0.32, 8.4, 9.0, 9.4], "RPBE": [-0.22, 0.46, 7.0, 7.8, 8.4], "bonds_at_the_saddle": "Pt–C 2.85 Å", "log10_prefactor": 11.8}, {"step": "CH3* → CH2* + H*", "times": "3", "rev-vdW-DF2": [0.87, 1.88, -6.5, -3.2, -0.9], "r²SCAN+rVV10": [0.83, 2.0, -7.8, -4.3, -1.8], "optB88-vdW": [0.9, 1.95, -7.2, -3.8, -1.4], "RPBE": [1.0, 2.07, -8.6, -4.9, -2.3], "bonds_at_the_saddle": "C–H 1.79 Å", "log10_prefactor": 13.3}, {"step": "2 CH2* → C2H4*", "times": "3/2", "rev-vdW-DF2": [-1.33, 0.98, 4.3, 6.1, 7.3], "r²SCAN+rVV10": [-1.36, 1.03, 3.7, 5.6, 6.9], "optB88-vdW": [-1.36, 0.9, 5.1, 6.7, 7.9], "RPBE": [-1.52, 0.82, 5.9, 7.4, 8.4], "bonds_at_the_saddle": "C–C 2.93 Å", "log10_prefactor": 14.6}, {"step": "C2H4* → C2H4(g)", "times": "3/2", "rev-vdW-DF2": [1.8, 1.8, -1.3, 1.9, 4.1], "r²SCAN+rVV10": [2.14, 2.14, -4.9, -1.1, 1.6], "optB88-vdW": [1.76, 1.76, -0.9, 2.2, 4.4], "RPBE": [1.32, 1.32, 3.8, 6.1, 7.7], "log10_prefactor": 17.7}, {"step": "2 H* → H2*", "times": "3", "rev-vdW-DF2": [1.23, 1.66, -3.5, -0.6, 1.4], "r²SCAN+rVV10": [1.59, 1.9, -6.1, -2.7, -0.3], "optB88-vdW": [1.2, 1.7, -4.0, -1.0, 1.1], "RPBE": [1.2, 1.7, -3.9, -0.9, 1.2], "bonds_at_the_saddle": "H–H 0.98 Å", "log10_prefactor": 14.0}, {"step": "H2* → H2(g)", "times": "3", "rev-vdW-DF2": [0.05, 0.05, 11.8, 11.7, 11.6], "r²SCAN+rVV10": [0.05, 0.05, 11.8, 11.8, 11.7], "optB88-vdW": [0.07, 0.07, 11.6, 11.5, 11.5], "RPBE": [-0.01, 0.0, 12.4, 12.3, 12.1], "log10_prefactor": 12.2}, {"step": "Pt* → Pt(s)", "reaction_energy_eV": {"rev-vdW-DF2": -0.51, "r²SCAN+rVV10": -0.51, "optB88-vdW": -0.49, "RPBE": -0.42}}, {"step": "Pt(s) + Si* → PtSi(s)", "reaction_energy_eV": {"rev-vdW-DF2": -1.54, "r²SCAN+rVV10": -1.6, "optB88-vdW": -1.52, "RPBE": -1.53}}]}, {"dose": "SiH4", "sum": "SiH4(g) → 2 H2(g) + Si*", "steps": [{"step": "SiH4(g) → SiH4*", "rev-vdW-DF2": [-0.22, 0.0, 5.2, 5.1, 5.1], "r²SCAN+rVV10": [-0.24, 0.0, 5.2, 5.1, 5.1], "optB88-vdW": [-0.28, 0.0, 5.2, 5.1, 5.1], "RPBE": [0.13, 0.13, 2.7, 3.2, 3.6]}, {"step": "SiH4* → SiH3* + H*", "rev-vdW-DF2": [-1.32, 0.4, 7.7, 8.3, 8.8], "r²SCAN+rVV10": [-1.63, 0.3, 8.7, 9.2, 9.5], "optB88-vdW": [-1.26, 0.49, 6.7, 7.6, 8.1], "RPBE": [-1.31, 0.53, 6.3, 7.2, 7.8], "bonds_at_the_saddle": "Si–H 1.69 Å", "log10_prefactor": 11.8}, {"step": "SiH3* → SiH2* + H*", "rev-vdW-DF2": [-0.28, 0.72, 4.3, 5.6, 6.5], "r²SCAN+rVV10": [-0.41, 0.74, 4.1, 5.4, 6.3], "optB88-vdW": [-0.21, 0.81, 3.4, 4.8, 5.8], "RPBE": [-0.11, 0.95, 1.8, 3.5, 4.7], "bonds_at_the_saddle": "Si–H 1.77 Å", "log10_prefactor": 11.9}, {"step": "SiH2* → SiH* + H*", "rev-vdW-DF2": [-0.39, 0.61, 7.3, 8.3, 9.0], "r²SCAN+rVV10": [-0.42, 0.65, 6.9, 8.0, 8.7], "optB88-vdW": [-0.35, 0.68, 6.6, 7.7, 8.5], "RPBE": [-0.4, 0.62, 7.3, 8.3, 9.0], "bonds_at_the_saddle": "Si–H 1.89 Å", "log10_prefactor": 13.7}, {"step": "SiH* → Si* + H*", "rev-vdW-DF2": [-0.32, 0.44, 9.1, 9.8, 10.3], "r²SCAN+rVV10": [-0.53, 0.49, 8.6, 9.4, 9.9], "optB88-vdW": [-0.29, 0.46, 8.8, 9.6, 10.1], "RPBE": [-0.44, 0.46, 8.8, 9.6, 10.1], "bonds_at_the_saddle": "Si–H 1.93 Å", "log10_prefactor": 13.6}, {"step": "2 H* → H2*", "times": "2", "values": "as above"}, {"step": "H2* → H2(g)", "times": "2", "values": "as above"}]}, {"dose": "H2", "sum": "cyclo[C(CH)CCHCHCH]* + H2(g) → cyclo[C(CH2)CHCHCHCH](g)", "steps": [{"step": "H2(g) → H2*", "rev-vdW-DF2": [-0.05, 0.0, 5.8, 5.7, 5.7], "r²SCAN+rVV10": [-0.05, 0.0, 5.8, 5.7, 5.7], "optB88-vdW": [-0.07, 0.0, 5.8, 5.7, 5.7], "RPBE": [0.01, 0.01, 5.8, 5.7, 5.7]}, {"step": "H2* → 2 H*", "rev-vdW-DF2": [-1.23, 0.43, 6.1, 6.7, 7.1], "r²SCAN+rVV10": [-1.59, 0.31, 7.4, 7.8, 8.0], "optB88-vdW": [-1.2, 0.5, 5.3, 6.1, 6.6], "RPBE": [-1.2, 0.5, 5.4, 6.1, 6.6], "bonds_at_the_saddle": "H–H 0.98 Å", "log10_prefactor": 10.5}, {"step": "cyclo[C(CH)CCHCHCH]* + H* → cyclo[C(CH2)CCHCHCH]*", "rev-vdW-DF2": [0.11, 1.43, -1.5, 1.0, 2.8], "r²SCAN+rVV10": [0.25, 1.63, -3.6, -0.7, 1.3], "optB88-vdW": [0.16, 1.51, -2.3, 0.4, 2.3], "RPBE": [0.44, 1.56, -2.9, -0.1, 1.9], "bonds_at_the_saddle": "C–H 1.53 Å", "log10_prefactor": 13.6}, {"step": "cyclo[C(CH2)CCHCHCH]* + H* → cyclo[C(CH2)CHCHCHCH]*", "note": "Its top isn't a converged saddle, but is held where a learned potential's was.", "rev-vdW-DF2": [-0.45, 1.13, 1.6, 3.6, 5.0], "r²SCAN+rVV10": [-0.41, 1.3, -0.2, 2.1, 3.7], "optB88-vdW": [-0.43, 1.16, 1.2, 3.3, 4.7], "RPBE": [-0.33, 1.02, 2.8, 4.6, 5.8], "log10_prefactor": 13.5}, {"step": "cyclo[C(CH2)CHCHCHCH]* → cyclo[C(CH2)CHCHCHCH](g)", "rev-vdW-DF2": [2.81, 2.81, -10.8, -5.7, -2.2], "r²SCAN+rVV10": [3.29, 3.29, -15.8, -9.9, -5.7], "optB88-vdW": [2.76, 2.76, -10.3, -5.3, -1.8], "RPBE": [1.64, 1.64, 1.7, 4.6, 6.6], "log10_prefactor": 19.0}]}]}, "competing_reactions": {"fastest_steps_of_each_reactant_and_ligand": {"Pt(MeCp)(CH3)3*": [{"step": "Pt(MeCp)(CH3)3* → Pt(MeCp)(CH3)3(g)", "rev-vdW-DF2": [1.02, 1.02, 8.1, 9.8, 11.0], "r²SCAN+rVV10": [1.26, 1.26, 5.5, 7.7, 9.2], "optB88-vdW": [1.12, 1.12, 7.0, 8.9, 10.2], "RPBE": [-0.07, 0.0, 13.0, 13.1, 13.1], "log10_prefactor": 18.7}, {"step": "Pt(MeCp)(CH3)3* → Pt(MeCp)(CH3)2* + CH3*", "values": "as above"}, {"step": "Pt(MeCp)(CH3)3* → Pt(cyclo[C(CH2)CHCHCHCH])(CH3)3* + H*", "rev-vdW-DF2": [-0.86, 0.85, 5.3, 6.6, 7.5], "r²SCAN+rVV10": [-1.14, 0.82, 5.6, 6.8, 7.7], "optB88-vdW": [-0.8, 0.86, 5.2, 6.5, 7.5], "RPBE": [-0.75, 0.85, 5.3, 6.6, 7.5], "bonds_at_the_saddle": "C–H 1.60 Å", "log10_prefactor": 14.1}], "SiH4*": [{"step": "SiH4* → SiH4(g)", "rev-vdW-DF2": [0.22, 0.22, 11.7, 12.0, 12.1], "r²SCAN+rVV10": [0.24, 0.24, 11.6, 11.8, 11.9], "optB88-vdW": [0.28, 0.28, 11.1, 11.4, 11.6], "RPBE": [-0.13, 0.0, 13.0, 13.1, 13.1], "log10_prefactor": 13.9}, {"step": "SiH4* → SiH3* + H*", "values": "as above"}], "H2*": [{"step": "H2* → H2(g)", "values": "as above"}, {"step": "H2* → 2 H*", "values": "as above"}], "CH3*": [{"step": "CH3* → CH2* + H*", "values": "as above"}, {"step": "CH3* → CH3(g)", "rev-vdW-DF2": [3.03, 3.03, -14.7, -9.3, -5.6], "r²SCAN+rVV10": [3.08, 3.08, -15.2, -9.8, -6.0], "optB88-vdW": [2.99, 2.99, -14.3, -9.0, -5.3], "RPBE": [2.65, 2.65, -10.7, -6.0, -2.8], "log10_prefactor": 17.3}], "(MeCp)*": [{"step": "(MeCp)* → cyclo[C(CH2)CHCHCHCH]* + H*", "values": "as above"}]}, "the_precursor_alone": {"about": "One dose and purge of the precursor on the clean face at 400 °C, in rev-vdW-DF2's simulation.", "gases_given_off_less_taken_up_per_nm2": {"H2(g)": 1.8, "Pt(MeCp)(CH3)3(g)": -1.1, "C2H4(g)": 0.32, "cyclo[C(CH2)CHCHCHCH](g)": 0.027}, "left_on_each_nm2": {"CH3*": 2.5, "cyclo[C(CH)CCHCHCH]*": 1.0, "H*": 0.15}, "one_of_its_routes": "5 PtSi(s) + Pt(MeCp)(CH3)3(g) → Pt6Si5(s) + cyclo[C(CH)CCHCHCH]* + 3/2 H2(g) + 3 CH3*", "steps": [{"step": "Pt(MeCp)(CH3)3(g) → Pt(MeCp)(CH3)3*", "values": "as above"}, {"step": "Pt(MeCp)(CH3)3* → Pt(MeCp)(CH3)2* + CH3*", "values": "as above"}, {"step": "Pt(MeCp)(CH3)2* → Pt(CH3)2* + (MeCp)*", "values": "as above"}, {"step": "(MeCp)* → cyclo[C(CH2)CHCHCHCH]* + H*", "values": "as above"}, {"step": "cyclo[C(CH2)CHCHCHCH]* → cyclo[C(CH2)CCHCHCH]* + H*", "values": "as above"}, {"step": "cyclo[C(CH2)CCHCHCH]* → cyclo[C(CH)CCHCHCH]* + H*", "values": "as above"}, {"step": "Pt(CH3)2* → Pt(CH3)* + CH3*", "values": "as above"}, {"step": "Pt(CH3)* → Pt* + CH3*", "values": "as above"}, {"step": "2 H* → H2*", "times": "3/2", "values": "as above"}, {"step": "H2* → H2(g)", "times": "3/2", "values": "as above"}, {"step": "Pt* → Pt(s)", "values": "as above"}, {"step": "6 PtSi(s) → Pt6Si5(s) + Si*", "reaction_energy_eV": {"rev-vdW-DF2": 0.8, "r²SCAN+rVV10": 0.7, "optB88-vdW": 0.73, "RPBE": 0.7}}, {"step": "Pt(s) + Si* → PtSi(s)", "values": "as above"}]}, "by_thermodynamics": {"about": "Each reactant's most favourable overall reaction by itself or with the film, whatever its rate, among the calculated solids and this network's gases, by rev-vdW-DF2's free energy at 300 °C.", "Pt(MeCp)(CH3)3": {"reaction": "PtSi(s) + Pt(MeCp)(CH3)3(g) → Pt2Si(s) + 5 C(s) + 4 CH4(g)", "electronic energy, and free energy at 200, 300 and 400 °C with each gas at 1 bar, in eV": {"rev-vdW-DF2": [-5.59, -7.23, -7.54, -7.83], "r²SCAN+rVV10": [-5.88, -7.52, -7.82, -8.11], "optB88-vdW": [-5.68, -7.32, -7.62, -7.92], "RPBE": [-5.17, -6.81, -7.12, -7.41]}, "agreement": "The functionals agree on the sign at 300 °C, where they differ by up to 0.70 eV, or 9% of its mean size."}, "SiH4": {"reaction": "SiH4(g) → Si(s) + 2 H2(g)", "electronic energy, and free energy at 200, 300 and 400 °C with each gas at 1 bar, in eV": {"rev-vdW-DF2": [-0.24, -0.74, -0.84, -0.94], "r²SCAN+rVV10": [-0.18, -0.69, -0.78, -0.88], "optB88-vdW": [-0.2, -0.7, -0.8, -0.9], "RPBE": [0.0, -0.51, -0.6, -0.7]}, "agreement": "The functionals agree on the sign at 300 °C, where they differ by up to 0.24 eV, or 32% of its mean size."}, "H2": "none"}, "decomposition_in_the_gas": {"method": "Single points in Gaussian bases in our DFT code, on PBE0-D3(BJ) structures, for the single steps that a search with the learned potential OrbMol-v2 found likeliest. Saddles have transition-state theory's rates, and bonds that break without one a ceiling, from rejoining at every collision. The rates are for 10 Pa of the vapour in 100 Pa of N2, and are forward ones alone, so less is lost where the products rejoin. Surfaces, chains and routes of several steps aren't counted, and can be far faster. Against 5 measured rates of silanes' and aluminium alkyls' eliminations at high pressure, the rates were off by a mean factor of 18.1 in ωB97M-V, 19.8 in PBE0-D3(BJ) and 86.0 in r²SCAN-D4. As free-energy barriers, in ωB97M-V, 8 differences between them of over 0.2 eV (0.68 on average) were 29% off, and 100% had the right sign. So ωB97M-V missed our pass mark (tenfold, with differences under 50% off and 85% right in sign). No transition metal's rate was checked, nor the slowing at low pressure. These rates aren't in the simulation.", "Pt(MeCp)(CH3)3": {"fastest_at_400_°C": "Pt(MeCp)(CH3)3 → Pt(MeCp)(CH3)2 + CH3", "doubts": ["The total lacks Pt(MeCp)(CH3)3 → Pt(MeCp)(CH2)(CH3) + CH4, which has no rate but may be faster."], "log10 of a ceiling on the calculated channels' forward rate per second at 200, 300 and 400 °C": {"ωB97M-V": [-5.0, -0.8, 2.1], "PBE0-D3(BJ)": [-4.4, -0.4, 2.5], "r²SCAN-D4": [-3.2, 0.7, 3.4], "ωB97M(2)": [-6.5, -2.1, 1.0], "CCSD(T)": [-6.0, -1.7, 1.4]}}, "SiH4": {"fastest_at_400_°C": "SiH4 → SiH2 + H2", "doubts": ["This molecule is one of the check's. At 837 °C and high pressure, ωB97M-V's rate for single molecules is 7.4 times too slow."], "log10 of the calculated channels' forward rate per second at 200, 300 and 400 °C": {"ωB97M-V": [-13.9, -9.4, -6.3], "PBE0-D3(BJ)": [-14.8, -10.2, -6.9], "r²SCAN-D4": [-15.2, -10.5, -7.2], "ωB97M(2)": [-14.9, -10.2, -7.0], "CCSD(T)": [-14.4, -9.8, -6.7]}}, "H2": {"fastest_at_400_°C": "H2 → 2 H", "log10 of a ceiling on the calculated channels' forward rate per second at 200, 300 and 400 °C": {"ωB97M-V": [-39.8, -31.6, -25.8], "PBE0-D3(BJ)": [-38.0, -30.1, -24.5], "r²SCAN-D4": [-39.4, -31.3, -25.6], "ωB97M(2)": [-39.8, -31.6, -25.8], "CCSD(T)": [-40.2, -31.9, -26.1]}}}}, "simulated_growth": {"about": "Simulated every 25 °C. Growth is the metal's atoms a nm² in the last cycle, and counts from 0.15. It's unlimited, as in chemical vapour deposition, if it's over 30 or if a dose of the precursor by itself still deposits over a quarter as much after 200 to 1,900 s of it, on the shared steps, which lack any traps or routes that this cycle's add. That deposit may then still be changing, by tenfold or more. What one reactant deposits otherwise is named at about that share, and etching is a net loss of the metal. Such rates assume an endless supply of gas. Self-limited growth needn't be saturated, since the cycle may clear the residues that stop a reactant by itself. A window is where growth is self-limited, the metal's share of the deposit is within 9 at.% of the film's, the precursor doesn't go on depositing with its residues, and no foreign solid is named. One is named only if it's favoured at the end of every dose (in unlimited growth, of the precursor's), among the elements and the incomplete set of compounds, nearly all binary, that were calculated. The face also has to hold over one atom a nm² of each of its foreign elements, even if only in whole ligands, so a solid may be favoured within a window too. Of several, the one that gains most for each of its atoms is named, though another may be more stable. All four functionals put every checked deposition from a halide, a carbonyl or RuO4 too far uphill, by about half of its enthalpy's mean size, so a lack of growth, or etching, may be false even where they agree.", "doubt": "Any metal from the precursor by itself grows at this compound face's rates, though it would soon cover the face, so such growth may be false. The precursor's carbon has no sink in the model's main runs, so any that stays shuts the face, and limits the growth by assumption. A lack of deposition by the precursor alone, or a window's upper end, is therefore no sign that it's stable. In the other limit, if its carbon can also become graphite with no barrier, which may be too easy, the precursor alone still stops up to 650 °C in rev-vdW-DF2. Other residues, or fragments that don't reach bare C, can still shut the face, so that is no sign of stability either. Near or below the simulated amounts of Si*, DFT's layers rebuild the face or react, so their saturation is unsure, and a real face may go on reacting.", "rev-vdW-DF2": {"outcomes": {"50 to 200 °C": "no growth of PtSi", "225 to 350 °C": "no growth of PtSi, with solid SiC favoured", "375 to 500 °C": "self-limited growth, with solid SiC favoured", "525 to 650 °C": "self-limited growth"}, "°C": [100, 150, 200, 250, 300, 350, 400], "Pt in a cycle": [0, 0, 0, 0, 0, 0.059, 0.38], "Si in a cycle": [0, 0, 0, 0, 0, 0.059, 0.38], "Pt from the precursor alone, with no sink for its carbon": [0, 0, 0, 0, 0, 0.014], "Pt from the precursor alone, if its residues can form solids, and its carbon graphite, with no barrier": [0, 0, 0, 0, 0, 0.014], "C left in broken ligands by its first dose": [6.1, 6.1, 6.1, 6.1, 6.0, 5.9, 6.2], "at_350_°C_where_the_cycles_give_no_growth": {"left_on_each_nm2": {"Si*": 16, "CH3*": 4.5, "H*": 0.46, "cyclo[C(CH)CCHCHCH]*": 0.15}, "most_limiting_step": "2 CH2* → C2H4*, in the dose and purge of SiH4. Its barrier on the bare face is 0.98 eV. Made ten times faster both ways, it raises the growth a few cycles later from 0.059 to 0.12, the most of 18 tried that pile up no residue. Over the last 20 of 200 more cycles the mean growth is 0.12 with that haste, and 0.059 without."}}, "r²SCAN+rVV10": {"outcomes": {"50 to 225 °C": "no growth of PtSi", "250 to 450 °C": "no growth of PtSi, with solid SiC favoured", "475 to 650 °C": "self-limited growth, with solid SiC favoured"}, "°C": [100, 150, 200, 250, 300, 350, 400], "Pt in a cycle": [0, 0, 0, 0, 0, 0.0056, 0.026], "Si in a cycle": [0, 0, 0, 0, 0, 0.0056, 0.026], "Pt from the precursor alone, with no sink for its carbon": [0, 0, 0, 0, 0, 0, 0.011], "Pt from the precursor alone, if its residues can form solids, and its carbon graphite, with no barrier": [0, 0, 0, 0, 0, 0, 0.011], "C left in broken ligands by its first dose": [6.1, 6.1, 6.1, 6.1, 6.1, 6.1, 6.2], "at_400_°C_where_the_cycles_give_no_growth": {"left_on_each_nm2": {"Si*": 16, "H*": 2.0, "cyclo[C(CH)CCHCHCH]*": 1.7, "CH3*": 1.1}, "most_limiting_step": "MeCpH* → MeCpH(g), in the dose and purge of H2. Its barrier on the bare face is 2.57 eV. Made ten times faster both ways, it raises the growth a few cycles later from 0.026 to 0.058, the most of 22 tried that pile up no residue. Over the last 20 of 200 more cycles the mean growth is 0.065 with that haste, and 0.025 without."}}, "optB88-vdW": {"°C": [100, 150, 200, 250, 300, 350, 400], "Pt in a cycle": [0, 0, 0, 0, 0, 0.036], "Si in a cycle": [0, 0, 0, 0, 0, 0.036], "Pt from the precursor alone, with no sink for its carbon": [0, 0, 0, 0, 0], "Pt from the precursor alone, if its residues can form solids, and its carbon graphite, with no barrier": [0, 0, 0, 0, 0], "C left in broken ligands by its first dose": [6.1, 6.1, 6.1, 6.0, 5.8], "at_350_°C_where_the_cycles_give_no_growth": {"left_on_each_nm2": {"Si*": 16, "CH3*": 4.8, "H*": 0.88, "cyclo[C(CH)CCHCHCH]*": 0.065}, "most_limiting_step": "2 H* → H2*, in the dose and purge of Pt(MeCp)(CH3)3. Its barrier on the bare face is 1.70 eV. Made ten times faster both ways, it raises the growth a few cycles later from 0.036 to 0.081, the most of 17 tried that pile up no residue. Over the last 20 of 200 more cycles the mean growth is 0.086 with that haste, and 0.036 without."}}, "RPBE": {"outcomes": {"50 to 650 °C": "no growth of PtSi"}, "°C": [100, 150, 200, 250, 300, 350, 400], "Pt in a cycle": [0, 0, 0, 0, 0, 0, 0], "Si in a cycle": [0, 0, 0, 0, 0, 0, 0], "Pt from the precursor alone, with no sink for its carbon": [0, 0, 0, 0, 0, 0, 0], "Pt from the precursor alone, if its residues can form solids, and its carbon graphite, with no barrier": [0, 0, 0, 0, 0, 0, 0], "C left in broken ligands by its first dose": [0, 0, 0, 0, 0, 0, 0], "at_400_°C_where_the_cycles_give_no_growth": {"left_on_each_nm2": {"Si*": 11, "H*": 0.1}, "most_limiting_step": "Pt(MeCp)(CH3)3* → Pt(MeCp)(CH3)2* + CH3*, in the dose and purge of Pt(MeCp)(CH3)3. Its barrier on the bare face is 0.70 eV. Made ten times faster both ways, it raises the growth a few cycles later from 1.1e-06 to 8.2e-06, the most of 15 tried that pile up no residue. Over the last 20 of 200 more cycles the mean growth is 8.2e-06 with that haste, and 1.1e-06 without."}}, "rev-vdW-DF2, if every adsorbate crowds every other": {"50 to 225 °C": "no growth of PtSi", "250 to 275 °C": "no growth of PtSi, with solid C favoured", "300 °C": "no growth of PtSi, with solid SiC favoured", "325 °C": "no growth of PtSi, with solid C favoured", "350 to 650 °C": "no growth of PtSi"}}, "one_simulated_cycle": {"about": "Cycle 100 of rev-vdW-DF2's simulation at 400 °C, on each nm². Only the largest amounts are given.", "doses": [{"dose": "Pt(MeCp)(CH3)3", "gases_given_off_less_taken_up": {"H2(g)": 0.81, "Pt(MeCp)(CH3)3(g)": -0.38, "C2H4(g)": 0.27, "cyclo[C(CH2)CHCHCHCH](g)": 0.023}, "left_after_its_purge": {"Si*": 16, "CH3*": 2.2, "cyclo[C(CH)CCHCHCH]*": 1.2, "H*": 0.14, "CHCHCH*": 0.059}, "change_in_solids": {"PtSi(s)": 0.35}}, {"dose": "SiH4", "gases_given_off_less_taken_up": {"H2(g)": 1.1, "SiH4(g)": -0.38, "C2H4(g)": 0.25, "C2H2(g)": 0.0059}, "left_after_its_purge": {"Si*": 16, "CH3*": 1.6, "cyclo[C(CH)CCHCHCH]*": 1.2, "H*": 0.1, "cyclo[C(CH)CCCHCH]*": 0.066, "CHCHCH*": 0.063}, "change_in_solids": {"PtSi(s)": 0.032}}, {"dose": "H2", "gases_given_off_less_taken_up": {"H2(g)": -0.41, "cyclo[C(CH2)CHCHCHCH](g)": 0.28, "MeCpH(g)": 0.074, "C2H4(g)": 0.036}, "left_after_its_purge": {"Si*": 16, "CH3*": 1.6, "cyclo[C(CH)CCHCHCH]*": 0.83, "H*": 0.1, "CHCHCH*": 0.063}, "change_in_solids": {}}]}, "simulated_window_up_to_400_°C": {"rev-vdW-DF2": "none", "r²SCAN+rVV10": "none", "optB88-vdW": "none", "RPBE": "none", "agreement": "No functional has one.", "rev-vdW-DF2, if every adsorbate crowds every other": "none", "self-limited growth, without the window's other conditions": {"rev-vdW-DF2": "375 to 400 °C", "r²SCAN+rVV10": "none", "optB88-vdW": "375 to 400 °C", "RPBE": "none"}}}